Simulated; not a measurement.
{"formula": "CsYbGaS3", "space_group": "Cmcm", "property": "plasma frequency and Fermi velocity", "method": {"name": "r²SCAN+rVV10", "program": "The DFT code and BoltzTraP2 26.3.1", "known_error": "In our tests on 28 metals, its plasma frequencies missed the measured ones by 13% in the median and were mostly too high, most of all in the magnets Fe and FeSn, at 1.7 and 2.6 times the measured."}, "notes": ["BoltzTraP2 interpolated the bands from 816 irreducible k-points. The sums over the Fermi surface are at 300 K, without spin–orbit coupling. The plasma frequency is Drude's, unscreened. All electrons are taken to have one mean free path λ, which isn't calculated. Correlations that make electrons heavier are left out.", "r²SCAN+rVV10 puts ytterbium's filled 4f states too high, so the real crystal may be a semiconductor, with no Fermi surface.", "These are the figures of the magnetic order that is given, and can change much with that order.", "The remaining notes are on the crystal's structure and ground state.", "r²SCAN binds trivalent Yb too weakly, by about 0.6 eV for each Yb atom beyond its usual error, and divalent YbCl₂ by 0.4, in our tests against measurement."], "caution": "The crystal's structure or ground state is in some doubt; see the notes after the results.", "values": {"plasma_frequency_eV": 1.23, "rms_fermi_velocity_1e5_m_per_s": 1.59, "resistivity_times_mean_free_path_1e-16_ohm_m2": 87.3, "lowest_plasma_frequency_eV": 0.28, "highest_plasma_frequency_eV": 1.96, "resistivity_times_mean_free_path_along_best_axis_1e-16_ohm_m2": 35.5, "resistivity_times_mean_free_path_along_worst_axis_1e-16_ohm_m2": null, "spin_polarisation_of_current_percent": 29}, "structure": {"cell": {"a": 4.027, "b": 15.313, "c": 10.621}, "sites": [["Cs", "4c", 0, 0.2632, 0.25], ["Yb", "4a", 0, 0, 0], ["Ga", "4c", 0, 0.5407, 0.25], ["S", "4c", 0, 0.9523, 0.25], ["S", "8f", 0, 0.3831, 0.569]], "relaxed_in": "r²SCAN+rVV10", "starting_structure": "a calculated one from the Open Quantum Materials Database"}, "ground_state": {"method": "r²SCAN+rVV10", "program": "dft", "energy_above_hull_meV_per_atom": 72, "magnetic_order": "ferromagnetic", "kind_of_order_is_decided_in_this_method": false}, "notes_on_the_results": {"notes": ["The plasma frequency is 1.96 eV along a, 0.81 along c and 0.28 along b, with a root mean square of 1.23.", "The resistivity times λ is 35.5 × 10⁻¹⁶ Ω m² along a, 190 along c and 1100 along b, with a harmonic mean of 87.3. A product of over 999 isn't given as a value, since it is only rough, and the k-mesh's noise can make it far too low.", "The mean plasma frequency is 0.99 eV for the majority spin and 0.73 eV for the minority spin, which add in squares. In these sums the two spins have 0.06 and 0.56 states per eV and atom, with root-mean-square velocities of 4.07 and 1.00 × 10⁵ m/s. With one relaxation time, the current's spin polarisation is 29%, in favour of the majority spin.", "The remaining notes are on the crystal's structure and ground state.", "The magnetic order is undecided, since the lowest states are too close to rank with confidence. DFT often gives a metal weak moments that the real one lacks, so this one's may not be real.", "r²SCAN puts ytterbium's filled 4f states too high, which often closes a gap, and then makes its magnetic order unreliable. In that functional the crystal's electrons nearly fill whole bands, so the real one may well be a semiconductor.", "Spin–orbit coupling takes the ground state's density of states at the Fermi level from 0.55 to 1.43 per eV per atom. So large a change may come from a sharp peak, and is then unreliable.", "Its moment on Yb probably comes from its 4f states lying too high, since divalent Yb has none."]}, "run_times": {"this_property": ["r²SCAN+rVV10 single point with band energies, 8 runs (12 atoms, 320 k-points, spin-polarised): from 34 s (bands at 144 k-points) to 87 s (bands at 320 k-points) on 16 vCPUs (Intel Xeon), summing to 7.8 min.", "BoltzTraP2, band interpolation and Boltzmann transport, 4 runs (12 atoms, 29 bands): from 8 s (327 irreducible k-points) to 13 s (816 irreducible k-points) on 4 vCPUs (AMD EPYC), summing to 43 s.", "Together these used 2.1 vCPU-hours."]}}